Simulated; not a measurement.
{"formula": "Ge3N4", "space_group": "P31c", "property": "point defect", "of": {"defect": "Ge vacancy", "site": ["Ge", "6c", 0.0859, 0.8326, 0.2963]}, "method": {"name": "HSE06 supercell at one k-point, with the atoms held where r²SCAN left them after a search in PBEsol, and corrected for its size", "program": "VASP 6.6.1, with our DFT code for the band gap and the permittivities, and pydefect 0.10.1 for the correction", "known_error": "This sort of defect wasn't checked systematically, but donors' levels deeper than 0.1 eV were 0.3 eV from measured ones on average, and anion vacancies' 0.5 eV; it binds localised holes less deeply than our study in r²SCAN, by up to 2 eV in the widest gaps."}, "notes": ["At a charge of −2 or above, the vacancy's holes can bond the anions around it in many ways. So further starting structures brought those anions together, or moved one towards the empty site. The most promising new structures, if any, were also relaxed in r²SCAN, and count where it finds them clearly lower. A still lower one isn't ruled out.", "The remaining notes are on the crystal's structure and ground state.", "The gap in r²SCAN is typically 20 to 30% too narrow, by our tests."], "caution": "Some of these results are doubtful; see the notes after them.", "structure": {"cell": {"a": 8.215, "c": 5.94}, "sites": [["Ge", "6c", 0.0823, 0.5115, 0], ["Ge", "6c", 0.0859, 0.8326, 0.2963], ["N", "2a", 0, 0, 0.2972], ["N", "2b", "1/3", "2/3", 0.9391], ["N", "6c", 0.0032, 0.6835, 0.0428], ["N", "6c", 0.0447, 0.3884, 0.2722]], "relaxed_in": "r²SCAN", "starting_structure": "a calculated one from the Materials Project"}, "values": {"host_band_gap_eV": 3.8, "stable_charges": null, "transition_levels": [{"charges": "+4/+2", "above_valence_band_eV": null, "below_conduction_band_eV": null}, {"charges": "+2/0", "above_valence_band_eV": 0.91, "below_conduction_band_eV": 2.89}, {"charges": "0/-2", "above_valence_band_eV": 2.85, "below_conduction_band_eV": 0.94}, {"charges": "-2/-4", "above_valence_band_eV": 3.07, "below_conduction_band_eV": 0.73}]}, "ground_state": {"method": "r²SCAN", "program": "our DFT code", "energy_above_hull_meV_per_atom": 0, "magnetic_order": "none"}, "notes_on_the_results": {"notes": ["Charges from +4 to −4 were calculated, in a supercell of 84 atoms whose images lie 10.1 Å apart. There, at one mean-value k-point, away from Γ, VASP relaxed 75 defect structures with PBEsol, and then, with r²SCAN, the best at each charge that the defect held. A relaxation stops, often at its first step in the second functional, once it is predicted to gain under 4 meV more in the first or 8 meV in the second, and that gain is counted. One that runs out of steps may have up to 50 meV left. The size correction (after Kumagai and Oba) uses a static permittivity of 9.1 to 9.2 by axis. Of two sites it is on the one that is lowest at a charge of −4, by 0.23 eV in PBEsol. Its other charges were started only there, and on another site its levels may differ.", "VASP then ran HSE06 on ten of the defect's structures and on the perfect cell, with the atoms held. Those are the states that were stable in r²SCAN or might become so, and the hybrid hasn't tested any other charge. The valence-band top is the perfect cell's highest level, moved by r²SCAN's step from its k-point to the true top, and the gap of 3.8 eV is HSE06's by our DFT code.", "The study in r²SCAN has these doubts. At a charge of +4, but for the move of the valence-band top to HSE06's, holes are bound hardly more deeply than in the perfect crystal, if at all, and may lie on the host. So that charge isn't counted. By this method a hole also traps itself in the perfect crystal, by perhaps 0.27 eV, so no more than the rest of its depth binds it to the defect. Whether a charge more positive than +2 is stable isn't known, since that turns on an energy that this method can't give. The hybrid ran only on its structures, so a level beside a charge of +4 isn't settled here either.", "A hybrid can put a charge's structures and spins in another order than r²SCAN does, and tends to favour bonds between anions. So any other one that r²SCAN had relaxed was to be repeated too, if by r²SCAN's differences of energy it would come within 0.2 eV of being stable in HSE06, or within 0.8 eV where it has more such bonds than r²SCAN's choice. That added three runs, at a charge of 0 and −1. For the charge of 0, a state with one more such bond lies 0.16 eV below the first one that HSE06 ran, and takes its place. r²SCAN had put it about as low as its own choice.", "As the Fermi level rises through the gap, the defect's charge seems to go from +4 to +2, then 0, then −2, then −4. (+4/+2) isn't settled, and came out 0.38 eV above the valence-band top and 3.41 eV below the conduction-band bottom. It takes more than one electron at once (negative U), and there the charge +3 lies 0.27 eV higher. (+2/0) lies 0.91 eV above the valence-band top and 2.89 eV below the conduction-band bottom. It takes more than one electron at once, but there the charge +1 lies 0.04 eV higher, so near that a negative U isn't shown. (0/−2) lies 2.85 eV above the valence-band top and 0.94 eV below the conduction-band bottom. It takes more than one electron at once, but there the charge −1 lies 0.01 eV higher, so near that a negative U isn't shown. (−2/−4) lies 3.07 eV above the valence-band top and 0.73 eV below the conduction-band bottom. It takes more than one electron at once, but there the charge −3 lies 0.01 eV higher, so near that a negative U isn't shown.", "Counting from the valence-band top, the study from r²SCAN's energies, in the same gap, has (+4/+2) at 0.22 eV; (+2/0) at 0.95 eV; (0/−1) at 2.65 eV; (−1/−2) at 2.80 eV; (−2/−3) at 2.90 eV; (−3/−4) at 3.03 eV. That study's energy at a charge of −3 isn't plain r²SCAN's, whose self-interaction tends to spread a carrier. The trapped hole's energy is taken from its orbital, as calculated in the same structure without that carrier. Not all of that study's levels are settled.", "At a charge of −4, its 4 nearest N (at first 1.84 Å away) move about 0.05 Å outwards. At a charge of −2, one N atom nearby moves 2.1 Å, into the empty site, and then has 2 N at 1.25 to 1.38 Å, while one other N atom moves 1.2 Å. At a charge of 0, one N atom nearby moves 1.9 Å, into the empty site, and then has 2 N at 1.26 to 1.35 Å, while one other N atom moves 1.9 Å towards the site, and 4 atoms have between them formed 3 N–N bonds of 1.26 to 1.40 Å. At a charge of +2, one N atom nearby moves 2.5 Å, into the empty site, and then has 3 N at 1.34 to 1.39 Å. At a charge of +4, one N atom nearby moves 2.0 Å, into the empty site, and then has 2 N at 1.30 to 1.33 Å, and 5 atoms have between them formed 3 N–N bonds of 1.30 to 1.50 Å.", "At a charge of +3, HSE06 leaves a force of 1.2 eV/Å, net of any in the perfect cell, on an atom of a localised state that misses being stable by 0.27 eV, so that state might gain up to some tenths of an eV by relaxing. With self-interaction taken out, the study in r²SCAN traps a hole 3.03 eV from the valence-band top, at a charge of −3. Methods can differ by half an eV or more on such a carrier, even on one structure.", "At a charge of +2 it has in effect become N on Ge's site beside a vacancy of N. No barrier to that change was calculated, so a plain vacancy may persist, with other levels. Only the nearest neighbours are listed, so longer bonds may be left out.", "HSE06 often makes so wide a gap too narrow, by a few tenths of an eV or, in the widest, by over 2 eV, so levels may lie further from one edge or both than is given, and one just inside the true gap may be missed."]}, "run_times": {"this_property": ["Our DFT code, r²SCAN single point (28 atoms, 36 k-points): 20 s on 4 vCPUs (AMD EPYC).", "Our DFT code, HSE06 single point with band energies (28 atoms, 36 k-points, bands at 1 k-point): 1.8 min on 16 vCPUs (AMD EPYC).", "Our DFT code, r²SCAN single point with band energies (28 atoms, 80 k-points, bands at 4 k-points): 23 s on 4 vCPUs (AMD EPYC).", "Our DFT code, r²SCAN DFPT Γ-point phonons, permittivity and Born charges with their ground state (28 atoms, 80 k-points, further k-points of its own for the field's response): 2.8 min on 16 vCPUs (AMD EPYC).", "pydefect, finite-size charge corrections, 93 runs: 2 to 7 s each on 4 vCPUs, summing to 3.6 min.", "Its runs, timed or not, include those on the perfect crystal, and the semilocal search for the defect's structures."]}}